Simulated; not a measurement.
{"property": "binding energies and charge levels of a defect pair", "host": "cuprite Cu₂O", "formula": "Cu2O", "space_group": "Pn-3m", "defect": "Na on a site of Cu next to Zn on a site of Cu", "symbol": "Na_Cu–Zn_Cu", "method": "The defects' values and the gaps are calculated by DFT, and not measured. The main ones are the hybrid HSE06's, with r²SCAN's beside them where those were obtained. The program is the DFT code, a plane-wave PAW code, at 420 eV, with one mean-value k-point in each supercell. In every functional the cell is held at r²SCAN's lattice, and the host's sites and the distances between them are r²SCAN's. At each charge r²SCAN relaxed many starts in the small cell (sites, bonds made or broken, spins and random moves), and the best of those in the main cell. HSE06 then relaxed the best few at the charges that might be stable, with further starts where a carrier might settle on one atom. Charged cells have Kumagai and Oba's correction (Phys. Rev. B 89, 195205), by our own code, with the static permittivity. Band edges are the perfect crystal's in the same functional, a hybrid's from a coarse mesh plus r²SCAN's change to a fine one, and they aren't shifted to the measured gap. As a check of the size, r²SCAN's lowest structures were relaxed again in the large cell. There is no spin–orbit coupling, dispersion term or vibrational energy. Each run's spin is collinear and fixed. Open shells with no net spin were tried only on dangling bonds in a covalent crystal, or where some moments had turned over by themselves. Holes on separate anions were mostly tried only with parallel spins, so their net spin is undecided.", "known_error": "Against 60 measured levels of pairs, most of them in Si and none a deep one in an oxide, this method's HSE06 missed by 0.09 eV on average and by at most 0.42, so close levels or spins may be in the wrong order, and 14 of the 60 came out metastable or at or beyond a band's edge. Against 18 measured binding energies HSE06 missed by 0.21 eV on average and by at most 0.74, nearly always binding too strongly. Other functionals' values weren't checked against measurements. Levels in wide-gap oxides and nitrides are probably less sure, since they move with the share of exact exchange. The large cell moved about 95% of r²SCAN's levels and bindings by 0.09 eV or less, though it tends to move a layered host's further. Searching 61 defects again, with three times the random moves, found a lower state in HSE06 for 5 of them, by 0.2 to 0.5 eV, and at 7 of 183 stable charges.", "definitions": "The two parts are nearest neighbours of their kinds of site, and an interstitial lies beside its partner or on an atom beside it. A binding energy is the separate parts' energy less the pair's, so it's positive where they attract. At a fixed charge the parts share it in the cheapest way that their counted states allow, which may leave a hole (h⁺) or an electron (e⁻) to the crystal. At a given Fermi level each has its own stable charge, and electrons come and go at that level. A neutral defect is the lowest of its neutral state and its charged ones with their carriers given to the crystal, at the band's edge or self-trapped. Each charge has the lowest sites, shape and spin that were found for it, so a level may join states on unlike sites. Levels are thermodynamic. Stable charges, structures and unlabelled values are HSE06's. A level at or just beyond an edge is of a localised state, and may lie inside the real gap, above all where HSE06's is too narrow. Another functional's values are for the same charges, from its own valence band, and may lie outside its own gap. They're left out where no such state was obtained in it, or its lowest isn't counted. A state isn't counted if a carrier has over 30% of its weight spread on the far half of the atoms, so shallow, hydrogen-like levels are missing, and such a donor or acceptor shows as charged across the gap. Nor is one in which the host breaks down at an extreme charge, by joining its anions with more holes than the parts bring or by further atoms leaving their sites, though most that have a milder charge's shape do count, as do most pairs with v_O at +2. Such states weren't searched in full. A state's energy is its cell's less the perfect cell's, with its electrons exchanged at the valence band's top and no reservoir for its atoms. Its nearest atoms are in Å from its middle. An atom's moment is the spin in its share of the cell, which can be a neighbour's dangling bond's. A small v is a vacancy.", "notes_with_values_in_HSE06_unless_they_name_another_method": [], "band_gap_eV": {"HSE06": 2.03, "r2SCAN": 0.79}, "binding_energies": {"at_fixed_charge": [{"reaction": "Na_Cu(0) + Zn_Cu(+1) → Na_Cu–Zn_Cu(+1)", "binding_eV": {"HSE06": 0.15, "r2SCAN": 0.13, "r2SCAN_in_the_large_cell": 0.11}}, {"reaction": "Na_Cu(0) + Zn_Cu(0) → Na_Cu–Zn_Cu(0)", "binding_eV": {"HSE06": 0.15, "r2SCAN": 0.24, "r2SCAN_in_the_large_cell": 0.21}}, {"reaction": "Na_Cu(0) + Zn_Cu(-1) → Na_Cu–Zn_Cu(-1)", "binding_eV": {"HSE06": 0.36, "r2SCAN": 0.35, "r2SCAN_in_the_large_cell": 0.27}}], "by_fermi_level_in_HSE06": [{"fermi_level": "the valence band's top", "reaction": "Na_Cu(0) + Zn_Cu(+1) → Na_Cu–Zn_Cu(+1)", "binding_eV": {"HSE06": 0.15}}, {"fermi_level": "mid-gap", "reaction": "Na_Cu(0) + Zn_Cu(+1) → Na_Cu–Zn_Cu(+1)", "binding_eV": {"HSE06": 0.15}}, {"fermi_level": "the conduction band's bottom", "reaction": "Na_Cu(0) + Zn_Cu(-1) → Na_Cu–Zn_Cu(-1)", "binding_eV": {"HSE06": 0.36}}], "between_neutral_defects_in_HSE06": {"binding_eV": {"HSE06": 0.15}, "with_their_carriers_in_the_crystal": []}, "further_apart_in_r2SCAN": {"charge": 1, "about": "Some pairings beyond nearest neighbours, on the nearest pair's kinds of site, each relaxed once at its spin, with no search. A negative energy means that it's bound more strongly.", "pairings": [{"sites_apart_Å": 4.25, "energy_above_the_nearest_pair_eV": {"r2SCAN": 0.05}}, {"sites_apart_Å": 4.25, "energy_above_the_nearest_pair_eV": {"r2SCAN": 0.06}}]}}, "stable_charges_in_HSE06": [1, 0, -1], "charge_transition_levels": [{"transition": "(+1/0)", "above_valence_band_eV": {"HSE06": 1.38, "r2SCAN": 0.39, "r2SCAN_in_the_large_cell": 0.41}, "below_conduction_band_in_HSE06_eV": 0.65}, {"transition": "(0/-1)", "above_valence_band_eV": {"HSE06": 1.81, "r2SCAN": 0.88, "r2SCAN_in_the_large_cell": 0.88}, "below_conduction_band_in_HSE06_eV": 0.22}], "parts_alone": {"Na_Cu": {"stable_charges_in_HSE06": [0], "charge_transition_levels": []}, "Zn_Cu": {"stable_charges_in_HSE06": [1, 0, -1], "charge_transition_levels": [{"transition": "(+1/0)", "above_valence_band_eV": {"HSE06": 1.38, "r2SCAN": 0.5, "r2SCAN_in_the_large_cell": 0.51}, "below_conduction_band_in_HSE06_eV": 0.65}, {"transition": "(0/-1)", "above_valence_band_eV": {"HSE06": 2.01, "r2SCAN": 0.98, "r2SCAN_in_the_large_cell": 0.94}, "below_conduction_band_in_HSE06_eV": 0.02}]}}, "states": [{"method": "HSE06", "charge": 1, "stable_for_fermi_levels_eV": [0.0, 1.38], "net_spin_μB": 0, "structure": "One Na lies on a 2-fold site of Cu, with 2 O at 2.10 to 2.12 Å. One Zn lies 0.31 Å from a 2-fold site of Cu, with 2 O at 1.80 to 1.83 Å. Those two atoms are 3.34 Å apart.", "energy_eV": {"HSE06": 8440.976}, "of_which_Kumagai_Oba_correction_eV": 0.109, "nearest_atoms": ["Na 0.06 1.18 1.18", "Zn -0.06 -1.18 -1.18", "O -1.03 -0.11 -0.10", "O 1.20 -2.11 -2.11", "O 1.37 2.34 2.34"], "next_state_found": {"method": "HSE06", "higher_by_eV": {"HSE06": 0.17}, "net_spin_μB": 0, "structure": "One Na lies on a 2-fold site of Cu, with 2 O at 2.10 Å. One Zn lies 0.39 Å from a 2-fold site of Cu, with 2 O at 1.85 Å. Those two atoms are 3.61 Å apart."}}, {"method": "HSE06", "charge": 0, "stable_for_fermi_levels_eV": [1.38, 1.81], "net_spin_μB": 1, "structure": "One Na lies 0.75 Å from a 2-fold site of Cu, with 4 O at 2.14 to 2.65 Å. One Zn lies 0.75 Å from a 2-fold site of Cu, with 2 O at 1.98 Å and 1 Cu at 2.44 Å. Those two atoms are 3.00 Å apart. Its largest moments, in μB, are 0.22 on Cu and 0.20 on Zn.", "energy_eV": {"HSE06": 8442.355}, "of_which_Kumagai_Oba_correction_eV": 0, "nearest_atoms": ["Na 1.09 -0.06 -1.03", "Zn -1.09 0.06 1.03", "O 0.64 0.95 1.38", "O -1.27 -1.06 -0.59", "O 2.76 -1.23 -0.40", "O 0.47 1.19 -2.67", "Cu -2.77 0.00 2.80"], "next_state_found": {"method": "HSE06", "higher_by_eV": {"HSE06": 0.04}, "net_spin_μB": 1, "structure": "One Na lies on a 2-fold site of Cu, with 2 O at 2.12 to 2.19 Å. One Zn lies 0.52 Å from a 2-fold site of Cu, with 2 O at 1.90 to 1.94 Å and 1 Cu at 2.58 Å. Those two atoms are 2.88 Å apart. Its largest moments, in μB, are 0.20 on Zn."}}, {"method": "HSE06", "charge": -1, "stable_for_fermi_levels_eV": [1.81, 2.03], "net_spin_μB": 0, "structure": "One Na lies 0.83 Å from a 2-fold site of Cu, with 4 O at 2.15 to 2.57 Å. One Zn lies 0.78 Å from a 2-fold site of Cu, with 2 O at 2.07 Å and 4 Cu at 2.46 to 2.64 Å. Those two atoms are 2.94 Å apart.", "energy_eV": {"HSE06": 8444.161}, "of_which_Kumagai_Oba_correction_eV": 0.25, "nearest_atoms": ["Na 1.01 -0.04 -1.07", "Zn -1.01 0.04 1.07", "O 0.70 -1.11 1.21", "O -1.31 1.00 -0.74", "O 0.45 -1.22 -2.79", "O 2.67 1.22 -0.51", "Cu -2.81 0.01 2.74"], "next_state_found": {"method": "HSE06", "higher_by_eV": {"HSE06": 0.26}, "net_spin_μB": 0, "structure": "One Zn lies 0.42 Å from a 2-fold site of Cu, with 2 O at 1.95 to 1.99 Å and 1 Cu at 2.35 Å. One Na lies on a 2-fold site of Cu, with 2 O at 2.13 to 2.20 Å. Those two atoms are 2.79 Å apart."}}], "search": {"charges_tried": [-3, -2, -1, 0, 1], "r2SCAN_relaxations_in_the_small_cell": 251, "r2SCAN_relaxations_in_the_main_cell": 31, "HSE06_relaxations": 12}, "host_crystal": {"lattice": "relaxed in r²SCAN", "primitive_cell_Å": ["4.2457 0.0000 0.0000", "0.0000 4.2457 0.0000", "0.0000 0.0000 4.2457"], "atoms_Å": ["Cu 0.0000 0.0000 0.0000", "Cu 0.0000 2.1228 2.1228", "Cu 2.1228 2.1228 0.0000", "Cu 2.1228 0.0000 2.1228", "O 1.0614 1.0614 1.0614", "O 3.1842 3.1842 3.1842"], "static_permittivity_in_r2SCAN_xx_yy_zz": [9.2, 9.2, 9.2], "supercells": {"small": {"atoms": 72, "nearest_image_Å": 10.4}, "main": {"atoms": 120, "nearest_image_Å": 12.7, "matrix": [[-2, 1, 2], [2, -2, 1], [2, 1, 2]], "k_point": [0.23, -0.23, 0.25]}, "large": {"atoms": 240, "nearest_image_Å": 15.9}}}, "run_times": ["search of many r²SCAN relaxations, four at a time, in the small cell, 8 runs (72 atoms): 911 to 2,075 s each on 16 vCPUs (AMD EPYC).", "r²SCAN relaxation, in the main cell, 34 runs: 57 to 556 s each on 8 vCPUs (AMD EPYC).", "HSE06 band edges, in the primitive cell (6 atoms): 10 s on 32 vCPUs (AMD EPYC).", "r²SCAN band edges, in the primitive cell, 2 runs (6 atoms): 4 to 7 s each on 32 vCPUs (AMD EPYC).", "HSE06 relaxation, in the main cell, 13 runs: 5 to 21 s each on one H100.", "r²SCAN relaxation, in the large cell, 4 runs: 5 to 10 s each on one H100."]}